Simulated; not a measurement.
{"formula": "Ti2Ni4Zn3", "space_group": "C2/m", "property": "optical response and colour of a metal", "method": {"name": "r²SCAN", "program": "dft", "known_error": "In our tests on 21 metals, its reflectance near 633 nm missed the measured one by 4 percentage points in the median, but by 19 to 28 in copper, TiN and AuAl₂, and in an earlier test by 38 in VN."}, "notes": ["The spectrum is that of independent particles, without local fields or spin–orbit coupling. The free electrons' damping isn't calculated, but taken as 0.1 eV. The transitions between bands are smeared by 0.1 eV, and their lifetimes, which would smooth peaks and dips, are left out.", "A reflectance is a flat surface's at normal incidence, and the colour is that of its mirror reflection in daylight. They and ε are means over polarisations. The film is free-standing and has that mean ε, and the sunlight is AM1.5G. The sphere is far smaller than the wavelength, and a value for a range is a mean over photon energy. The dip is the lowest clear local minimum from 390 to 750 nm, and its place is only rough.", "The lowest plasmon is taken as the first energy at which ε₁ rises through zero with an ε₂ under 2, or under 5 if that zero is sharp. The strongest peak of energy loss can lie far higher. Over 8 eV ε₁ often grazes zero, so the plasmon can be many eV wide, and another zero could have counted. Its energy hasn't been tested against measurement."], "values": {"unscreened_plasma_energy_of_free_electrons_eV": 2.58, "least_unscreened_plasma_energy_over_polarisations_eV": 1.88, "polarisation_of_plasmon_and_onset": "in the direction in which the crystal conducts best", "lowest_plasmon_eV": 14.5, "interband_onset_eV": null, "reflectance_percent": {"450 nm": 53, "550 nm": 56, "633 nm": 54, "650 nm": 54}, "permittivity_at_633_nm": {"ε1": 6.1, "ε2": 25}, "dip_in_reflectance": {"wavelength_nm": 460, "reflectance_percent": 52}, "interband_ε2": {"0.5 eV": 54, "0.75 eV": 43, "1 eV": 42, "1.25 eV": 33, "1.5 eV": 29, "2 eV": 25, "3 eV": 22, "5 eV": 6.3}, "colour_CIELAB": {"L*": 79, "a*": -2, "b*": 2, "C*": 2}, "sunlight_absorbed_by_an_opaque_piece_percent": 42, "daylight_through_a_10_nm_film_percent": 18, "width_of_hyperbolic_range_eV": 0.0, "absorption_of_a_small_sphere_in_water_um2_per_um3": {"400 to 700 nm": 11, "700 to 1350 nm": 4.2}, "mean_interband_ε2_from_800_to_2500_nm": 39}, "structure": {"cell": {"a": 7.775, "b": 3.772, "c": 7.786, "beta": 102.28}, "sites": [["Ti", "4i", 0.3298, 0, 0.7845], ["Ni", "4i", 0.0077, 0, 0.3302], ["Ni", "4i", 0.336, 0, 0.1107], ["Zn", "2a", 0, 0, 0], ["Zn", "4i", 0.3405, 0, 0.438]], "relaxed_in": "r²SCAN", "starting_structure": "a calculated one from the Alexandria database"}, "ground_state": {"method": "r²SCAN", "program": "dft", "energy_above_hull_meV_per_atom": 24, "magnetic_order": "none"}, "notes_on_the_results": {"notes": ["The free electrons' plasma energy is 2.58 eV (3.1 at 23° from c, 2.6 along b and 1.9 at 36° from a). The plasmon is given for light polarised in the direction in which the crystal conducts best. That polarisation's ε₁ first rises through zero at 0.80 eV, but with an ε₂ of 43 that is too damped to count as a plasmon. The lowest zero that is sharp, or has little loss, is the plasmon at 14.50 eV.", "For light polarised in the direction in which the crystal conducts best, the ε₂ of the transitions between bands is already over 1 at 0.3 eV, the lowest energy that is looked at, so no onset is given. A clear window, in which it stays under 1 just above the plasmon, is looked for only where the plasmon lies under 5 eV.", "At 633 nm, by axis, ε is 2.2 + 28i at 26° from c, 7.1 + 29i along b and 9.1 + 19i at 14° from a. Depending on the polarisation, the reflectance runs from 48 to 58%, a contrast of 10 points.", "The absorption of a small sphere of it in water has no strong, clear peak between 0.5 and 5 eV, but rises to 85 μm² per μm³ by 5 eV. The sphere's plasmon needs ε₁ near −3.5 and a small ε₂.", "From 2.02 eV to 3.17 eV, ε₁ is negative for one polarisation and positive for another, and that is the widest of several such stretches. But to count as hyperbolic it has to be larger in size than ε₂ in both, and no such range is 0.05 eV wide. Within that stretch it comes nearest at 2.44 eV, where ε is −2.4 + 23i along b and 6.1 + 26i at 22° from a."]}, "run_times": {"this_property": ["r²SCAN single point with independent-particle optics (9 atoms, 576 k-points, 288-point k-mesh for the optics, 134 bands, k·p interpolation between the k-points): 2.7 min on 4 vCPUs (AMD EPYC)."]}}